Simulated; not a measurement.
{"formula": "BaMn2As2", "space_group": "I4/mmm", "property": "relaxed structure and ground state", "method": {"name": "r²SCAN+D3", "program": "dft", "in_general": "The crystal is relaxed with density functional theory in a plane-wave PAW code, using r²SCAN+D3, with spin. That is r²SCAN, a meta-GGA functional, with the D3(BJ) correction for dispersion forces. DFT starts from a learned potential's guess (PET-MAD or PET-OMat) where that lies near the starting structure, and from the starting structure too where the guess goes far. A few collinear magnetic orders are tried wherever a moment survives, and the relaxation keeps the starting symmetry unless such an order lowers it. All this is at 0 K, for perfectly ordered crystals, without zero-point energy, spin–orbit coupling or a Hubbard U. D3 adds an attraction between pairs of atoms, whose strength goes by their elements and their numbers of neighbours. It is used with Becke–Johnson damping and without its three-body term. D4 has one, but its pair terms differ too, since they depend on charges and have other fitted numbers. In the binding between layers, chains or molecules, that difference outweighed the triples in about half of 38 crystals that we compared. For some elements the pairs' strength can change abruptly with the number of neighbours, which put steps of up to 75 meV per atom in the energies of their measured crystals as we scaled the cells. Such steps turned up with Cr, Mn, Fe, Co, Ni, Ge, Mo, Tc, Ru, Pd, In, Sn, W, Re, Tl and Pb, though seldom with some of them."}, "notes": ["The dispersion term of r²SCAN+D3 can change abruptly with an atom's number of neighbours. As we scaled measured crystals' cells, this put steps of up to 75 meV per atom in the energies of some with Mn. We didn't check this crystal or its elements' references for such a step. One could make its cell and energy wrong."], "values": {"volume_Å3_per_atom": 22.88, "density_g_per_cm3": 5.76, "formation_energy_eV_per_atom": -1.003, "band_gap_eV": 0.53, "least_direct_gap_eV": 0.75, "magnetic_order": "antiferromagnetic", "net_spin_moment_μB_per_formula_unit": 0.0, "largest_atomic_spin_moment_μB": 3.9}, "structure": {"cell": {"a": 4.135, "c": 13.382}, "sites": [["Ba", "2a", 0, 0, 0], ["Mn", "4d", 0, 0.5, 0.25], ["As", "4e", 0, 0, 0.36]], "relaxed_in": "r²SCAN+D3", "starting_structure": "a calculated one from the Materials Project", "before_relaxation": {"space_group": "I4/mmm", "cell": {"a": 4.264, "c": 13.381}, "sites": [["Ba", "2a", 0, 0, 0], ["Mn", "4d", 0, 0.5, 0.25], ["As", "4e", 0, 0, 0.3619]]}}, "notes_on_the_results": {"notes": ["Relaxed BaMn₂As₂: space group I4/mmm, 5 atoms in the primitive cell, 22.88 Å³ per atom, 5.76 g/cm³", "Neighbours: Ba has 8 As at 3.47 Å [BaAs₈ cube]. Mn has 4 As at 2.54 Å and 4 Mn at 2.92 Å [MnAs₄ tetrahedron]. As has 4 Mn at 2.54 Å and 4 Ba at 3.47 Å. The shortest Ba–Mn distance is 3.93 Å.", "DFT ends in this structure both from the starting structure and from a learned potential's guess.", "Formation energy: −1.003 eV per atom, from bcc Ba (space group Im-3m), antiferromagnetic δ-Mn (space group Im-3m, not its usual form) and grey As (space group R-3m).", "Magnetism: antiferromagnetic, with no net moment. Spins are opposed in all of the Mn–Mn pairs at 2.92 Å and in none at 4.13 Å. The spins form alternating (101) layers, 2.0 Å apart. The moments within atomic spheres, whose radii are about 0.4 of each atom's shortest bond and so grow with it, are Mn ±3.90 μB.", "This is the lowest state found from seven collinear starts. On the structure relaxed from parallel spins, rougher runs with fewer k-points give the states these energies in meV per Mn, by the share of Mn–Mn pairs that are opposed: this order (all at 2.99 Å and all at 6.60 Å), −421; all at 2.99 Å and none at 6.60 Å, −403; half at 2.99 Å and all at 6.60 Å, −323; half at 2.99 Å and none at 6.60 Å, −312; parallel, 0. With each relaxed and with the full k-points, this state lies 454 meV per Mn below parallel spins. The list leaves out further states, from −270 up. In the list, the states at −312 and 0 are metals.", "Band gap (r²SCAN+D3): 0.53 eV, indirect, from Γ to a point near k = (0, 0, 0.64). At their nearest, the two edges' k-points lie 0.30 Å⁻¹ apart. The least direct gap is 0.75 eV, at a point near k = (0, 0, 0.64). Here k is in the reciprocal axes of the conventional cell."]}, "run_times": {"this_calculation": ["r²SCAN+D3 single point, 10 runs (spin-polarised): from 7 s (5 atoms, 100 k-points) to 30 s (5 atoms, 800 k-points) on 4 vCPUs (AMD EPYC), summing to 2.6 min.", "r²SCAN+D3 single point (10 atoms, 144 k-points, spin-polarised, light settings): 7 s on 16 vCPUs (Intel Xeon).", "r²SCAN+D3 relaxation, 3 runs (5 atoms, spin-polarised): from 17 s (147 k-points, 5 steps) to 29 s (400 k-points, 8 steps) on 4 vCPUs (AMD EPYC), summing to 63 s.", "r²SCAN+D3 relaxation, 2 runs (spin-polarised): 8 s (5 atoms, 400 k-points, 2 steps) and 19 s (10 atoms, 200 k-points, 6 steps) on 16 vCPUs (AMD EPYC).", "r²SCAN+D3 single point with band energies, 2 runs (5 atoms, 400 k-points, spin-polarised): 14 s (bands at 11 k-points) and 49 s (bands at 112 k-points) on 4 vCPUs (AMD EPYC).", "s-dftd3, D3 dispersion energies at several volumes (5 atoms): 1 s on 4 vCPUs (AMD EPYC).", "Together these used 28 vCPU-minutes."]}}